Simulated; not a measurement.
{"formula": "CsYTe3O8", "space_group": "R-3", "property": "relaxed structure and ground state", "method": {"name": "r²SCAN", "program": "dft", "spin_orbit_shift_from": {"band gap": "r²SCAN+SOC", "formation energy": "r²SCAN+SOC"}, "in_general": "The crystal is relaxed with density functional theory in a plane-wave PAW code, using r²SCAN, a meta-GGA functional, with spin. DFT starts from a learned potential's guess (PET-MAD or PET-OMat) where that lies near the starting structure, and from the starting structure too where the guess goes far. A few collinear magnetic orders are tried wherever a moment survives, and the relaxation keeps the starting symmetry unless such an order lowers it. All this is at 0 K, for perfectly ordered crystals, without zero-point energy, spin–orbit coupling, a Hubbard U or long-range dispersion forces."}, "structure": {"cell": {"a": 7.341, "c": 29.149}, "sites": [["Cs", "6c", 0, 0, 0.1422], ["Y", "3a", 0, 0, 0], ["Y", "3b", 0, 0, 0.5], ["Te", "18f", 0.0011, 0.4972, 0.9402], ["O", "6c", 0, 0, 0.261], ["O", "6c", 0, 0, 0.383], ["O", "18f", 0.0062, 0.2486, 0.9515], ["O", "18f", 0.0413, 0.5244, 0.1227]], "relaxed_in": "r²SCAN", "starting_structure": "a measured one from the Crystallography Open Database", "before_relaxation": {"space_group": "R-3", "cell": {"a": 7.377, "c": 28.933}, "sites": [["Cs", "6c", 0, 0, 0.1426], ["Y", "3a", 0, 0, 0], ["Y", "3b", 0, 0, 0.5], ["Te", "18f", 0.0017, 0.4951, 0.94], ["O", "6c", 0, 0, 0.2593], ["O", "6c", 0, 0, 0.3819], ["O", "18f", 0.0063, 0.2477, 0.9513], ["O", "18f", 0.0424, 0.5274, 0.1228]]}}, "values": {"volume_Å3_per_atom": 17.44, "density_g_per_cm3": 5.37, "formation_energy_eV_per_atom": -1.82, "cohesive_energy_eV_per_atom": 4.46, "band_gap_eV": 3.85, "least_direct_gap_eV": 3.9, "formation_energy_with_spin_orbit_eV_per_atom": -1.807, "band_gap_with_spin_orbit_eV": 3.81, "magnetic_order": "none"}, "measured": ["Measured at 298 K: a = 7.377 Å and c = 28.933 Å (Kim et al., Inorganic Chemistry, 2014; COD 4341956). The relaxed volume is 0.2% smaller. In the measured cell, the relaxed fractional coordinates put every atom within 0.05 Å of its measured place."], "notes_on_the_results": {"notes": ["Relaxed CsYTe₃O₈: space group R-3, 26 atoms in the primitive cell, 17.44 Å³ per atom, 5.37 g/cm³", "Neighbours: Cs has 13 O at 3.11 to 3.75 Å. Y1 has 6 O at 2.29 Å [YO₆ octahedron, angles 86 to 94°]. Y2 has 6 O at 2.26 Å [YO₆ octahedron]. Te has 4 O (2 at 1.85 to 1.87 and 2 at 2.14 to 2.15 Å, the nearest two 100° apart). O1 has 3 Te at 2.14 Å and 1 Cs at 3.46 Å. O2 has 3 Te at 2.15 Å. O3 has 1 Te at 1.87 Å, 1 Y at 2.29 Å and 1 Cs at 3.27 Å. O4 has 1 Te at 1.85 Å, 1 Y at 2.26 Å and 3 Cs (1 at 3.11, 1 at 3.70 and 1 at 3.75 Å).", "Formation energy: −1.820 eV per atom, from bcc Cs (space group Im-3m), hcp Y (space group P6_3/mmc, ferromagnetic in r²SCAN, unlike the real metal; the moments lower it by about 40 meV per atom), trigonal Te (space group P3_121) and O₂ molecules.", "Magnetism: no moments survive from a start with parallel spins.", "Band gap (r²SCAN): 3.85 eV, indirect, from a point near k = (0, 0.39, 0.55) to a point near k = (0.65, −0.29, 0.49). The least direct gap is 3.90 eV, at a point near k = (0.48, −0.19, 0.17). Here k is in the reciprocal axes of the conventional cell.", "Band gap in r²SCAN, with spin–orbit coupling: 3.81 eV, against 3.85 eV without it. With it the least direct gap is 3.87 eV.", "In r²SCAN the coupling raises the formation energy by 0.013 eV per atom, to −1.807."]}, "run_times": {"this_calculation": ["r²SCAN single point, 2 runs (26 atoms): 5 s (16 k-points) and 13 s (25 k-points, spin-polarised) on 4 vCPUs (AMD EPYC).", "r²SCAN single point (26 atoms, 81 k-points): 9 s on 16 vCPUs (AMD EPYC).", "r²SCAN relaxation (26 atoms, 25 k-points, 6 steps): 6 s on 16 vCPUs (AMD EPYC).", "r²SCAN single point with band energies, 3 runs (26 atoms, 25 k-points): from 7 s (bands at 45 k-points) to 9 s (bands at 52 k-points) on 16 vCPUs (AMD EPYC), summing to 24 s.", "r²SCAN+SOC single point with band energies (26 atoms, 16 k-points, bands at 12 k-points): 11 s on 16 vCPUs (AMD EPYC).", "Together these used 15 vCPU-minutes."]}}